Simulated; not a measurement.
{"formula": "SbPS4", "space_group": "P-1", "property": "Mössbauer parameters", "of": {"nucleus": "121Sb"}, "method": {"name": "r²SCAN+rVV10", "program": "dft", "known_error": "In our tests its isomer shifts missed 16 measured ones by 0.5 mm/s on average, and its quadrupole couplings missed 83 measured ones of various elements, three of them Sb's, by 10% in the median."}, "notes": ["The parameters are for atoms at rest. Velocities are for the γ ray of 37.13 keV. The coupling is eQVzz, for the ground level's tabulated quadrupole moment Q of −543 mb (Stone, IAEA, INDC(NDS)-0833, 2021). A site's number counts its element's sites in the structure's order.", "The isomer shift is against InSb, from the density at the nucleus by a straight line that is fitted to the measured shifts of 16 sites. In our tests that line put InSb itself at +0.47 mm/s, and not at zero. How well it ranks similar crystals hasn't been tested.", "Spin–orbit coupling is left out, which can move the gradients at and beside Sb. In our tests it moved some heavy elements' by next to nothing, and Bi's in Bi₂Se₃ by over half.", "The remaining notes are on the crystal's structure and ground state.", "The gap in r²SCAN+rVV10 is typically 20 to 30% too narrow, by our tests."], "values": {"sites": {"Sb1": {"isomer_shift_mm_per_s": -6.46, "quadrupole_coupling_mm_per_s": 7.37, "Vzz_1e21_V_per_m2": -16.8, "asymmetry": 0.1, "Vzz_axis": "at 40° to its shortest bond (to S)"}, "Sb2": {"isomer_shift_mm_per_s": -6.4, "quadrupole_coupling_mm_per_s": 7.56, "Vzz_1e21_V_per_m2": -17.2, "asymmetry": 0.13, "Vzz_axis": "at 40° to its shortest bond (to S)"}, "Sb3": {"isomer_shift_mm_per_s": -6.4, "quadrupole_coupling_mm_per_s": 7.66, "Vzz_1e21_V_per_m2": -17.5, "asymmetry": 0.09, "Vzz_axis": "at 41° to its shortest bond (to S)"}, "Sb4": {"isomer_shift_mm_per_s": -6.42, "quadrupole_coupling_mm_per_s": 7.56, "Vzz_1e21_V_per_m2": -17.3, "asymmetry": 0.06, "Vzz_axis": "at 41° to its shortest bond (to S)"}, "Sb5": {"isomer_shift_mm_per_s": -6.4, "quadrupole_coupling_mm_per_s": 7.62, "Vzz_1e21_V_per_m2": -17.4, "asymmetry": 0.06, "Vzz_axis": "at 41° to its shortest bond (to S)"}, "Sb6": {"isomer_shift_mm_per_s": -6.44, "quadrupole_coupling_mm_per_s": 7.54, "Vzz_1e21_V_per_m2": -17.2, "asymmetry": 0.06, "Vzz_axis": "at 41° to its shortest bond (to S)"}}, "mean_isomer_shift_mm_per_s": -6.42}, "structure": {"cell": {"a": 6.322, "b": 13.014, "c": 22.477, "alpha": 89.91, "beta": 90.07, "gamma": 93.39}, "sites": [["Sb", "2i", 0.085, 0.4965, 0.3203], ["Sb", "2i", 0.1194, 0.773, 0.0878], ["Sb", "2i", 0.1436, 0.9837, 0.342], ["Sb", "2i", 0.3522, 0.9945, 0.8212], ["Sb", "2i", 0.385, 0.2706, 0.5869], ["Sb", "2i", 0.4142, 0.4834, 0.8418], ["P", "2i", 0.066, 0.4323, 0.1751], ["P", "2i", 0.114, 0.7965, 0.4467], ["P", "2i", 0.1411, 0.023, 0.1287], ["P", "2i", 0.3572, 0.9337, 0.6752], ["P", "2i", 0.3999, 0.2946, 0.9451], ["P", "2i", 0.4267, 0.5197, 0.6295], ["S", "2i", 0.0066, 0.5787, 0.1997], ["S", "2i", 0.0317, 0.76, 0.3612], ["S", "2i", 0.0502, 0.9126, 0.1895], ["S", "2i", 0.1194, 0.9032, 0.8997], ["S", "2i", 0.1548, 0.1983, 0.5022], ["S", "2i", 0.1578, 0.9253, 0.6037], ["S", "2i", 0.189, 0.1911, 0.9845], ["S", "2i", 0.2133, 0.6468, 0.8476], ["S", "2i", 0.2424, 0.6308, 0.6615], ["S", "2i", 0.1953, 0.8671, 0.7469], ["S", "2i", 0.2645, 0.4458, 0.5601], ["S", "2i", 0.2671, 0.4364, 0.943], ["S", "2i", 0.211, 0.3665, 0.2474], ["S", "2i", 0.282, 0.938, 0.4431], ["S", "2i", 0.2838, 0.9471, 0.0599], ["S", "2i", 0.2626, 0.424, 0.1036], ["S", "2i", 0.301, 0.6949, 0.4873], ["S", "2i", 0.2962, 0.4068, 0.3998], ["S", "2i", 0.3539, 0.1345, 0.1595], ["S", "2i", 0.3331, 0.7017, 0.0025], ["S", "2i", 0.3852, 0.1469, 0.348], ["S", "2i", 0.4526, 0.0795, 0.7004], ["S", "2i", 0.4726, 0.2599, 0.8594], ["S", "2i", 0.4906, 0.409, 0.6901]], "relaxed_in": "r²SCAN+rVV10", "starting_structure": "a measured one from the Crystallography Open Database"}, "ground_state": {"method": "r²SCAN+rVV10", "program": "dft", "energy_above_hull_meV_per_atom": 0, "magnetic_order": "none"}, "notes_on_the_results": {"notes": ["By Löwdin's projections, Sb3's valence shell holds 1.88 s and 2.31 p electrons, of which the p orbital along the axis of Vzz holds 0.87 electrons, and the two across it 0.72 each on average; Sb4's valence shell holds 1.88 s and 2.31 p electrons, of which the p orbital along the axis of Vzz holds 0.87 electrons, and the two across it 0.72 each on average; Sb5's valence shell holds 1.88 s and 2.31 p electrons, of which the p orbital along the axis of Vzz holds 0.87 electrons, and the two across it 0.72 each on average. These counts move charge from anions to cations, so they compare only between sites with like neighbours, and to about 0.03 electron. In our tests an imbalance of under 0.2 electron followed the gradient poorly. In a few test crystals an s electron was worth about −19 mm/s of shift, and a p electron +1."]}, "run_times": {"this_property": ["r²SCAN+rVV10 single point with electric field gradients (72 atoms, 24 k-points): 83 s on 16 vCPUs (AMD EPYC).", "r²SCAN+rVV10 single point (72 atoms, 24 k-points): 2.2 min on 16 vCPUs (AMD EPYC).", "Together these used 57 vCPU-minutes."]}}